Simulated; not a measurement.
{"formula": "La6In2O", "space_group": "Fm-3m", "property": "phonon-limited electrical resistivity", "method": {"name": "An attempt at harmonic phonons and their coupling to the electrons by linear response in r²SCAN, without spin–orbit coupling", "program": "dft", "known_error": "In our tests, several metals that have been made had an imaginary phonon in PBEsol, and of the 48 that didn't, three had one in r²SCAN."}, "notes": ["The run wasn't on the structure given, but on the one to which it relaxes again in r²SCAN without moments."], "caution": "The crystal's structure or ground state is in some doubt; see the notes after the results.", "values": {"resistivity_300K_microohm_cm": null}, "structure": {"cell": {"a": 10.27}, "sites": [["La", "24e", 0.2466, 0, 0], ["In", "8c", 0.25, 0.25, 0.25], ["O", "4a", 0, 0, 0]], "relaxed_in": "r²SCAN", "starting_structure": "a calculated one from the Alexandria database"}, "ground_state": {"method": "r²SCAN", "program": "dft", "energy_above_hull_meV_per_atom": 93, "magnetic_order": "antiferromagnetic"}, "notes_on_the_results": {"notes": ["No value is given. The ground state has moments, which a run in PBEsol didn't keep, and this calculation is of the crystal without them.", "In r²SCAN it has an imaginary harmonic phonon, of 3.1i meV at q = (1, 0, 0) in the reciprocal axes of the cell that is given. The crystal may distort, or be held by its atoms' own motion, or the functional may be wrong. A mode this small can also come from too few k-points. Over the two modes of that frequency, La has 65% of the atoms' mean square displacement and O 31%. Of the mean square motion between La and its nearest neighbours (O), 10% is along the bonds and the rest across them.", "The remaining notes are on the crystal's structure and ground state.", "Only some starts reach its moments, and DFT often gives such a metal moments that the real one lacks, so this one's may not be real."]}, "run_times": {"this_property": ["r²SCAN single point, 2 runs (9 atoms): 9 s (4×4×4 k-mesh) and 18 s (7×7×7 k-mesh) on 4 vCPUs (Intel Xeon).", "r²SCAN relaxation (9 atoms, 5×5×5 k-mesh, 4 steps): 16 s on 4 vCPUs (Intel Xeon).", "r²SCAN DFPT electron–phonon coupling with its ground state, Boltzmann resistivity and Eliashberg equations, stopped early after an imaginary phonon (9 atoms, 4×4×4 k-mesh, 2×2×2 q-mesh): 82 s on 16 vCPUs (Intel Xeon).", "Together these used 25 vCPU-minutes."]}}